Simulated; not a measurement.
{"formula": "YbSi", "space_group": "Cmcm", "property": "electric field gradients and quadrupole couplings", "method": {"name": "r²SCAN", "program": "dft", "known_error": "In our tests on 74 crystals, 83 quadrupole couplings of various elements lay typically 10% from the measured ones, and within 25% four times in five, though small ones can be far off."}, "notes": ["The gradients are for atoms at rest. Vzz is the tensor's principal value of largest size.", "Spin–orbit coupling is left out, which can move the gradients at and beside Yb. In our tests it moved some heavy elements' by next to nothing, and Bi's in Bi₂Se₃ by over half.", "The remaining notes are on the crystal's structure and ground state.", "r²SCAN binds trivalent Yb too weakly, by about 0.6 eV for each Yb atom beyond its usual error, and divalent YbCl₂ by 0.4, in our tests against measurement. It also puts Yb's filled 4f levels too high, which narrows the gap of a compound of divalent Yb or closes it."], "caution": "The crystal's structure or ground state is in some doubt; see the notes after the results.", "values": {"sites": {"Yb": {"Vzz_1e21_V_per_m2": null}, "Si": {"Vzz_1e21_V_per_m2": -2.88, "asymmetry": 0.79, "Vzz_axis": "along a"}}}, "structure": {"cell": {"a": 4.34, "b": 10.483, "c": 3.829}, "sites": [["Yb", "4c", 0, 0.1401, 0.25], ["Si", "4c", 0, 0.4281, 0.25]], "relaxed_in": "r²SCAN", "starting_structure": "a calculated one from the Materials Project"}, "ground_state": {"method": "r²SCAN", "program": "dft", "energy_above_hull_meV_per_atom": 0, "magnetic_order": "none"}, "notes_on_the_results": {"notes": ["In 10²¹ V/m², Vzz comes out as +4.08 (asymmetry 0.61) at Yb. That isn't given as a value, since the f shell may be partly filled, and this calculation can't be relied on for which of its orbitals are filled.", "By Löwdin's projections, Si's p orbital along the axis of Vzz holds 1.11 electrons, and the two across it 0.91 each on average. These counts move charge from anions to cations, so they compare only between sites with like neighbours, and to about 0.03 electron. In our tests an imbalance of under 0.2 electron followed the gradient poorly.", "The remaining notes are on the crystal's structure and ground state.", "Only estimates put some other structures of this formula higher, so one may still be lower. They rest partly on a stored DFT result in the DFT code's r²SCAN+rVV10, shifted by a fit to the scale of the DFT code's r²SCAN, and partly on a structure that a learned potential relaxed, and DFT didn't.", "Spin–orbit coupling takes the ground state's density of states at the Fermi level from 0.99 to 3.58 per eV per atom. So large a change may come from a sharp peak, and is then unreliable."]}, "run_times": {"this_property": ["r²SCAN single point with electric field gradients, 2 runs (4 atoms): 18 s (4,400 k-points) and 35 s (11,616 k-points) on 16 vCPUs (AMD EPYC).", "r²SCAN single point (4 atoms, 2,496 k-points): 33 s on 4 vCPUs (AMD EPYC).", "Together these used 16 vCPU-minutes."]}}